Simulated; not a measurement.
{"formula": "Y6Mg23Sb", "space_group": "Fm-3m", "property": "electric field gradients and quadrupole couplings", "method": {"name": "r²SCAN", "program": "dft", "known_error": "In our tests on 74 crystals, 83 quadrupole couplings of various elements lay typically 10% from the measured ones, and within 25% four times in five, though small ones can be far off."}, "notes": ["The gradients are for atoms at rest. Vzz is the tensor's principal value of largest size. A coupling is the size of eQVzz/h, for the isotope's tabulated quadrupole moment Q (Stone, IAEA, INDC(NDS)-0833, 2021). A site's number counts its element's sites in the structure's order.", "Spin–orbit coupling is left out, which can move the gradients at and beside Sb. In our tests it moved some heavy elements' by next to nothing, and Bi's in Bi₂Se₃ by over half."], "caution": "Some of these results are doubtful; see the notes after them.", "structure": {"cell": {"a": 14.349}, "sites": [["Y", "24e", 0.2892, 0, 0], ["Mg", "4a", 0, 0, 0], ["Mg", "24d", 0, 0.25, 0.25], ["Mg", "32f", 0.1219, 0.1219, 0.1219], ["Mg", "32f", 0.3315, 0.3315, 0.3315], ["Sb", "4b", 0.5, 0.5, 0.5]], "relaxed_in": "r²SCAN", "starting_structure": "a guess, made by putting other elements into another crystal's structure, and relaxing or resizing it with learned potentials"}, "values": {"sites": {"Y": {"Vzz_1e21_V_per_m2": null}, "Mg1": {"Vzz_1e21_V_per_m2": 0.0}, "Mg2": {"Vzz_1e21_V_per_m2": -0.63, "asymmetry": 0.13, "Vzz_axis": "along ⟨110⟩", "isotope": "25Mg", "quadrupole_coupling_size_MHz": 3.05, "highest_NQR_line_MHz": 0.913}, "Mg3": {"Vzz_1e21_V_per_m2": 0.06, "asymmetry": 0.0, "Vzz_axis": "along ⟨111⟩ (towards a neighbouring Mg)", "isotope": "25Mg", "quadrupole_coupling_size_MHz": 0.265, "highest_NQR_line_MHz": 0.08}, "Mg4": {"Vzz_1e21_V_per_m2": 0.51, "asymmetry": 0.0, "Vzz_axis": "along ⟨111⟩", "isotope": "25Mg", "quadrupole_coupling_size_MHz": 2.45, "highest_NQR_line_MHz": 0.734}, "Sb": {"Vzz_1e21_V_per_m2": 0.0}}}, "ground_state": {"method": "r²SCAN", "program": "dft", "energy_above_hull_meV_per_atom": 0, "magnetic_order": "none"}, "notes_on_the_results": {"notes": ["In 10²¹ V/m², Vzz comes out as +0.29 (asymmetry 0.00) at Y. That isn't given as a value, since it changes much with the k-points.", "At Mg3, a coarser mesh of k-points changes the gradient by 12%."]}, "run_times": {"this_property": ["r²SCAN single point with electric field gradients (30 atoms, 5×5×5 k-mesh): 12 s on 16 vCPUs (Intel Xeon).", "r²SCAN single point with electric field gradients (30 atoms, 4×4×4 k-mesh): 53 s on 4 vCPUs (Intel Xeon).", "Together these used 6.7 vCPU-minutes."]}}